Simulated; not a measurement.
{"material": "amorphous Sn₇₁Ge₁₅Ga₁₄ oxide", "nominal_atomic_percent": {"Ga": 4.78, "Ge": 5.12, "O": 65.87, "Sn": 24.23}, "how_its_cells_were_made": "The learned potential PET-MAD-S 1.6 cooled 6 melts of about 99 atoms (starting temperature 3300 to 3700 K) at 72 to 82 K/ps, with its pressure corrected to DFT's, to 45% of their starting temperature, and then to 300 K in a few ps. VASP, in r²SCAN+rVV10 without spin, then relaxed each glass's atoms and volume at 0 K. Springs kept the hot anions from pairing. So fast a quench leaves more disorder than a real glass has, and the composition may really crystallise or unmix.", "cell": "Number 1 of 6. One cell's values scatter about the glass's.", "atoms_in_the_cell": {"Ga": 4, "Ge": 5, "O": 64, "Sn": 24}, "structure": {"method": "A learned potential's quench, last relaxed in r²SCAN+rVV10 by our DFT code.", "cubic_cell_side_angstrom": 10.674, "positions_angstrom": {"Ga": [[7.44, 7.01, 8.97], [4.01, 1.15, 4.24], [9.92, 4.02, 2.88], [6.74, 9.59, 0.37]], "Ge": [[2.11, 2.8, 10.58], [0.53, 9.69, 9.22], [6.84, 4.72, 2.86], [10.06, 7.0, 8.21], [7.45, 3.19, 6.38]], "O": [[0.83, 2.37, 1.05], [7.15, 8.14, 4.98], [4.84, 1.13, 7.87], [5.67, 10.65, 4.93], [0.37, 10.66, 4.45], [4.71, 5.81, 10.3], [5.93, 3.51, 7.21], [3.15, 1.53, 10.04], [10.26, 0.39, 6.91], [3.58, 8.89, 10.3], [1.49, 8.43, 5.86], [7.68, 2.1, 5.01], [10.59, 8.66, 7.99], [1.28, 8.67, 3.02], [4.6, 2.58, 5.16], [1.15, 3.09, 8.86], [6.32, 8.16, 9.95], [2.45, 0.08, 1.59], [8.06, 10.64, 10.04], [8.81, 2.92, 1.69], [4.52, 9.1, 7.82], [10.58, 0.59, 9.65], [4.68, 7.97, 5.19], [0.29, 5.92, 7.0], [4.89, 0.81, 2.62], [3.68, 3.26, 1.16], [1.98, 10.21, 8.29], [10.14, 5.08, 1.23], [3.06, 10.37, 4.99], [7.64, 5.09, 9.3], [3.8, 3.92, 8.57], [4.83, 5.9, 2.42], [0.79, 8.79, 0.02], [2.38, 2.13, 3.74], [6.4, 5.84, 4.23], [9.81, 7.36, 4.66], [9.44, 7.86, 1.87], [7.16, 10.09, 7.49], [8.47, 4.81, 3.69], [2.79, 6.76, 8.28], [6.26, 2.78, 10.07], [8.53, 10.32, 4.11], [8.11, 2.07, 7.67], [8.21, 4.72, 6.4], [8.48, 7.11, 7.33], [3.97, 8.56, 2.68], [7.25, 0.82, 1.53], [2.39, 4.28, 6.44], [0.54, 4.71, 4.15], [5.85, 6.41, 8.01], [6.1, 3.18, 2.68], [10.14, 0.05, 1.91], [9.23, 2.71, 9.86], [0.33, 5.99, 9.4], [10.44, 2.33, 3.71], [10.27, 2.85, 6.28], [7.2, 5.36, 1.27], [2.04, 6.82, 1.14], [9.09, 7.38, 9.81], [6.62, 8.97, 2.23], [5.48, 0.22, 10.35], [2.11, 4.59, 10.51], [2.56, 6.49, 4.27], [2.11, 1.67, 6.52]], "Sn": [[9.17, 1.2, 0.6], [1.11, 1.08, 2.59], [3.48, 5.33, 1.14], [1.31, 3.14, 5.18], [6.73, 0.08, 3.29], [6.75, 0.93, 8.72], [0.87, 6.45, 5.2], [1.91, 5.02, 8.39], [5.36, 2.09, 1.14], [5.6, 7.52, 3.39], [3.91, 2.76, 6.94], [9.99, 9.05, 3.3], [4.44, 7.47, 9.06], [10.62, 6.92, 0.56], [5.91, 9.19, 6.28], [10.23, 2.06, 8.18], [2.88, 8.45, 4.39], [2.47, 8.82, 1.32], [5.7, 4.54, 8.99], [1.45, 10.4, 6.27], [9.46, 1.18, 5.15], [8.12, 6.37, 5.33], [8.54, 4.31, 0.23], [3.8, 10.58, 9.15]]}}, "density": {"method": "The volume that VASP's r²SCAN+rVV10 gave after the learned potential's quench.", "known_error": "It was 4% from the measured density (root mean square) in 45 oxide glasses and dense films.", "g_per_cm3": 6.16}, "thermal_conductivity": {"method": "Calculated by the harmonic theory of Allen and Feldman, in r²SCAN+rVV10 without spin, by our plane-wave PAW DFT code. That relaxed the cell's atoms again at its volume, to 0.003 eV/Å, and found its force constants by perturbation theory, at 500 eV and Γ. They were interpolated to 4×4×4 wavevectors, with the long-ranged forces of the Born charges. A mode's diffusivity sums its couplings to the others by the heat flux, and we gave that sum's delta function a Gaussian's standard deviation of 1.2 meV, which is four spacings of the lower half of the modes. The modes have Bose–Einstein statistics, and the structure is frozen at every temperature. Anharmonicity, the long free paths of sound waves, any electrons' heat and a film's interfaces are left out.", "known_error": "It usually reads low, and it failed its check on films. For about 55 bulk oxide glasses at room temperature, it gave a median 0.8 of the measured value, and 0.65 to 1.1 for eight in ten. About a quarter of those were measured as diffusivities, which we multiplied by our own heat capacities. For 19 oxide and nitride films the median was 0.8 too, but that range was 0.5 to 1.6, and it predicted the changes between one laboratory's films no better than assuming none. In–Zn and In–Ga–Zn oxides read 0.45 to 0.75, and no oxide of Hf or Zr could be checked. Other temperatures are nearly unchecked, and the cold values can be much lower still, as Si₃N₄'s was at 100 K.", "at_300_k_w_per_m_k": 0.778, "along_x_y_and_z_at_300_k_w_per_m_k": [0.774, 0.787, 0.773], "by_temperature_w_per_m_k": {"100 K": 0.416, "150 K": 0.557, "200 K": 0.657, "250 K": 0.728, "300 K": 0.778, "400 K": 0.841, "500 K": 0.876, "600 K": 0.897}}, "dielectric_response": {"method": "Perturbation theory in r²SCAN+rVV10 by our DFT code, on a shifted 2×2×2 mesh, with the ions' part from the harmonic modes at Γ. One soft mode can dominate that part in a cell.", "known_error": "These weren't themselves checked against measurements. In 356 oxide cells both constants were a median 2% above those of a method in VASP, whose static constant erred by about 25% against measured oxides. That one was 1.6 to 1.8 times too high for five of nine films with much La or Zr, and only 0.4 to 0.6 of the four highest measured constants, those of Nb₂O₅, SrTa₂O₆, LaLuO₃ and a bismuth borate.", "electronic_dielectric_constant": 4.1, "static_dielectric_constant": 14.7, "mean_born_charges_e": {"Ga": 3.15, "Ge": 3.65, "O": -2.02, "Sn": 4.09}}, "run_times": ["r²SCAN+rVV10 relaxation, perturbation theory with a field and Allen–Feldman sums in our DFT code (97 atoms): 570 s on 16 vCPUs (AMD EPYC)."]}